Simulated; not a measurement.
{"formula": "CaRhIrP2", "space_group": "P3_221", "property": "electric field gradients and quadrupole couplings", "method": {"name": "r²SCAN", "program": "dft", "known_error": "These runs use's own PAW data, which differ from the ground state's."}, "notes": ["The gradients are for atoms at rest. Vzz is the tensor's principal value of largest size. A coupling is the size of eQVzz/h, for the isotope's tabulated quadrupole moment Q (Stone, IAEA, INDC(NDS)-0833, 2021).", "Spin–orbit coupling is left out, which can move the gradients at and beside Ir. In our tests it moved some heavy elements' by next to nothing, and Bi's in Bi₂Se₃ by over half."], "caution": "The crystal's structure or ground state is in some doubt; see the notes after the results.", "structure": {"cell": {"a": 6.625, "c": 6.993}, "sites": [["Ca", "3a", 0.3963, 0, "2/3"], ["Rh", "3a", 0.8661, 0, "2/3"], ["Ir", "3b", 0.4814, 0, "1/6"], ["P", "6c", 0.1146, 0.7758, 0.0419]], "relaxed_in": "r²SCAN", "starting_structure": "a calculated one, made by putting other elements into a structure from the Materials Project or the Crystallography Open Database and relaxing it with the learned potential PET-OMat"}, "values": {"sites": {"Ca": {"Vzz_1e21_V_per_m2": -1.44, "asymmetry": 0.58, "isotope": "43Ca", "quadrupole_coupling_size_MHz": 1.42, "highest_NQR_line_MHz": 0.294}, "Rh": {"Vzz_1e21_V_per_m2": 8.14, "asymmetry": 0.05}, "Ir": {"Vzz_1e21_V_per_m2": 14.6, "asymmetry": 0.51, "Vzz_axis": "at 46° to its shortest bond (to P)", "isotope": "191Ir", "quadrupole_coupling_size_MHz": 288, "highest_NQR_line_MHz": 150}, "P": {"Vzz_1e21_V_per_m2": -3.47, "asymmetry": 0.46}}}, "ground_state": {"method": "r²SCAN", "program": "dft", "energy_above_hull_meV_per_atom": 0, "magnetic_order": "none"}, "notes_on_the_results": {"notes": ["By Löwdin's projections in the DFT code, Ir's d orbitals hold 8.07 electrons, and dxy + dx²−y² − (dxz + dyz)/2 − dz² is −0.04, with z along the axis of Vzz. These counts move charge from anions to cations, so they compare only between sites with like neighbours, and to about 0.03 electron. A positive imbalance makes Vzz more positive, but uneven p orbitals, which aren't counted, often outweigh it.", "The gradient at Ir is less sure than the known error says.", "The remaining notes are on the crystal's structure and ground state.", "In r²SCAN, a gap as narrow as this crystal's is often half the real one, or less."]}, "run_times": {"this_property": ["r²SCAN single point with electric field gradients (15 atoms, 144 k-points): 38 s on 4 vCPUs (Intel Xeon).", "r²SCAN single point (15 atoms, 144 k-points): 28 s on 4 vCPUs (AMD EPYC).", "Together these used 4.4 vCPU-minutes."]}}